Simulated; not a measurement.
{"formula": "Ag2ZnSiS4", "space_group": "Pmn2_1", "property": "point defect", "of": {"defect": "Sr on Ag's site"}, "method": {"name": "r²SCAN supercell at one k-point, searched from several starting structures in PBEsol, corrected for its size, and set against HSE06's band edges", "program": "VASP 6.6.1, with our DFT code for the band edges and the permittivity, and pydefect 0.10.1 for the correction"}, "notes": ["Charges from +1 to −1 were calculated, in a supercell of 48 atoms whose images lie 9.5 Å apart. There, at one mean-value k-point, away from Γ, VASP relaxed eleven defect structures with PBEsol, and then, with r²SCAN, the best at each charge that the defect held. A relaxation stops, often at its first step in the second functional, once it is predicted to gain under 4 meV more in the first or 8 meV in the second, and that gain is counted. One that runs out of steps may have up to 50 meV left. The size correction (after Kumagai and Oba) uses a static permittivity of 7.9 to 8.8 by axis.", "Only the nearest neighbours are listed, so longer bonds may be left out.", "The remaining notes are on the crystal's structure and ground state.", "r²SCAN puts Cu's and Ag's filled d levels too high, so such a compound's gap is typically 0.6 to 1.1 eV too narrow, and can close."], "caution": "Some of these results are doubtful; see the notes after them.", "structure": {"cell": {"a": 7.321, "b": 7.045, "c": 6.444}, "sites": [["Ag", "4b", 0.2395, 0.1662, 0], ["Zn", "2a", 0, 0.3614, 0.4809], ["Si", "2a", 0, 0.6637, 0.9849], ["S", "2a", 0, 0.3909, 0.8452], ["S", "2a", 0, 0.6522, 0.3152], ["S", "4b", 0.2387, 0.8196, 0.8904]], "relaxed_in": "r²SCAN", "starting_structure": "a calculated one from the Open Quantum Materials Database"}, "values": {"stable_charges": null, "transition_levels": null, "formation_energy_with_fermi_level_at_valence_band_top_eV": null, "formation_energy_with_fermi_level_in_mid_gap_eV": null}, "ground_state": {"method": "r²SCAN", "program": "our DFT code", "energy_above_hull_meV_per_atom": 14, "magnetic_order": "none"}, "notes_on_the_results": {"notes": ["The band edges are HSE06's, by our DFT code, 2.5 eV apart. Aligned by the mean electrostatic potential, HSE06's valence-band top lies 0.50 eV below r²SCAN's, and its conduction-band bottom 0.20 eV above r²SCAN's, whose gap is 1.84 eV with the supercell's settings. Unless it is said below, a deep level stays put while those edges move, so its depth changes by that edge's shift.", "The defect's levels aren't settled, since at a charge of −1 the whole cell rearranged. Started from the same rearrangement, the perfect supercell gains nothing that matters in PBEsol, so the rearrangement is the defect's own, and reaches too far for this cell.", "The study goes on without counting those runs of the defect, so none of the numbers below is settled. That leaves no calculated state at a charge of −1, though one there may be stable. It may lie far lower, so any formation energy below may be far too high, and any charge beyond those that were calculated is a guess. As the Fermi level rises through the gap, the defect's charge goes from +1 to 0. (+1/0) is shallow: no deeper state of its electron was found, and a hydrogen-like model with a calculated band mass of 0.24 free-electron masses binds it by roughly 0.045 eV.", "At a charge of +1, it has 4 S at 2.78 to 2.84 Å, where Ag had 4 S at 2.52 to 2.59 Å.", "Formation energy, not settled: 1.79 eV with the Fermi level in mid-gap (0.52 eV at the valence-band top and 3.02 eV at the conduction-band bottom), under the conditions of growth that favour the defect most, with chemical potentials, counted from the elements at 0 K, of −4.77 eV for Sr and 0.00 eV for Ag, in equilibrium with elemental Ag, solid SiS₂ from the Materials Project, solid ZnS from the Materials Project and solid SrAg₂SiS₄ from Alexandria.", "At a charge of −1 the extra electrons spread widely from each of the search's usual starting structures that settled in PBEsol, whose conduction band lies too low. So four distorted starting structures were relaxed again at a k-point where that band lies 0.44 eV higher. The lowest structure that kept those electrons localised was relaxed in r²SCAN at the usual k-point, but gave no such state there. A DX centre isn't ruled out.", "These further numbers aren't settled. A state at a charge of −1 isn't counted, since the whole cell rearranged. If it is counted, then by r²SCAN's own states, at +1 and −1, (+1/−1) lies 0.25 eV below the conduction-band bottom.", "The remaining notes are on the crystal's structure and ground state.", "The crystal lies 14 meV per atom above another structure of this formula, one from the Materials Project in space group Pc."], "on_the_method": {"known_error": "Twenty donors' levels were 0.15 eV from measured ones on average, but the seven deeper than 0.1 eV were 0.4 off and the worst 1.4; formation energies were 0.5 eV off for Schottky and Frenkel pairs, nearly all in halides, and a like calculation of neutral oxygen vacancies was 0.8 eV off."}}, "run_times": {"this_property": ["Our DFT code, r²SCAN single point (16 atoms, 36 k-points): 12 s on 4 vCPUs (AMD EPYC).", "Our DFT code, HSE06 single point (16 atoms, 36 k-points): 84 s on 16 vCPUs (AMD EPYC).", "Our DFT code, r²SCAN single point with band energies (16 atoms, 54 k-points, bands at 4 k-points): 16 s on 4 vCPUs (AMD EPYC).", "Our DFT code, r²SCAN DFPT Γ-point phonons, permittivity and Born charges with their ground state (16 atoms, 48 k-points, 150-point k-mesh for the density and further k-points of its own for the field's response): 2.2 min on 16 vCPUs (AMD EPYC).", "pydefect, finite-size charge corrections, 11 runs: 2 s each on 4 vCPUs (AMD EPYC), summing to 22 s.", "Its runs, timed or not, include those on the perfect crystal, and any on an element, but not those behind its hull of competing phases."]}}